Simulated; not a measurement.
{"series": "H in the O vacancy → the vacancy + H on a nearby anion, in a cell of charge +1, at the vacancy that O122 leaves in a stack of orthorhombic HfO₂(100) on amorphous SiO₂, and in stacks of the same bonding, by the share of Zr among Hf and Zr", "what_changes": "the share of Zr among Hf and Zr", "about": "These values are gathered from the members' own records, and the series may have further members that aren't given here. A pair of members is compared in the methods that have both. The methods disagree on it if two put it in opposite orders, each by more than any stated margin, and it's otherwise too close to tell if one is within that margin. Signs are counted likewise. A percentage is null where the mean size is within the margin. Agreement between methods doesn't show that they're right.", "quantities": [{"quantity": "the barrier from the start, in eV", "methods_and_checks": ["Plane-wave PAW DFT, with waves that fade out about a cutoff of 510 eV and end at 561, the one k-point (¼, ¼, ¼) and 0.01 eV of Gaussian smearing. A learned potential proposed each route, and r²SCAN and HSE06 each relaxed its ends and its elastic band, unless a member's note says otherwise. The other hybrids are single points on HSE06's path, and the other functionals on r²SCAN's. Each member has its own lowest route, so the partner atoms can differ, as well as what the series changes. A route has a start and an end. Each is this route's own local minimum, with the reactants or the products side by side, and their lowest form can lie well under it. Against 10 measured activation energies of H₂'s reaction with dangling bonds and of the H's loss, with zero-point terms, HSE06 was 0.35 eV off on average (16% of their size). That missed our marks, but beat predicting no change between like cases. The others' mean misses were: HISS 0.36 eV (17%), r²SCAN 0.39 eV (18%). At the Si and Ge of a channel, its barriers counted from H₂ in the gas were on average 0.33 eV too low (21%), and its energies to free an H atom 0.48 eV too high (18%). Some of the measured barriers count from H₂ dissolved in the oxide, which could move that first error by 0.1 eV (6%) either way. Those are all in Si, SiGe, SiC or SiO₂, and no other material's, passivant's or step's energy was checked."], "members": [{"member": "0%: a vacancy of O, with orthorhombic HfO₂", "HSE06": 2.4, "HISS": 2.59, "r²SCAN": 2.42}, {"member": "50%: a vacancy of O, with orthorhombic Hf₀.₅Zr₀.₅O₂", "note": "In HSE06 and r²SCAN the program warned that an end may lie above its minimum, which would make the barrier from it too low. In HSE06 an atom over 5 Å away moves by over 0.4 Å between the ends, so the energies may include a change in the stack itself. In HSE06 the path dips at least 0.15 eV under its start on that side of the top, so the barrier from that dip is higher. In r²SCAN the path dips at least 0.09 eV under its start on that side of the top, so the barrier from that dip is higher. The two paths differ in whether Hf10–O95 changes, so some of the functionals' spread may come from that.", "HSE06": 2.09, "HISS": 2.22, "r²SCAN": 2.16}], "agreement": {"margin": 0.05, "all methods": {"on_each_member's_sign": {"agree": 2, "disagree": 0}, "on_each_pair's_order": {"agree": 1, "disagree": 0}}, "HISS against HSE06": {"on_each_member's_sign": {"agree": 2, "disagree": 0}, "on_each_pair's_order": {"agree": 1, "disagree": 0}, "mean_difference": 0.16, "mean_absolute_difference_as_percent_of_the_mean_size": 7.1, "mean_absolute_difference_in_changes_between_members_as_percent_of_their_mean_size": 19.4}, "r²SCAN against HSE06": {"on_each_member's_sign": {"agree": 2, "disagree": 0}, "on_each_pair's_order": {"agree": 1, "disagree": 0}, "mean_difference": 0.045, "mean_absolute_difference_as_percent_of_the_mean_size": 2.0, "mean_absolute_difference_in_changes_between_members_as_percent_of_their_mean_size": 16.1}}}, {"quantity": "the reverse barrier, in eV", "methods_and_checks": ["Plane-wave PAW DFT, with waves that fade out about a cutoff of 510 eV and end at 561, the one k-point (¼, ¼, ¼) and 0.01 eV of Gaussian smearing. A learned potential proposed each route, and r²SCAN and HSE06 each relaxed its ends and its elastic band, unless a member's note says otherwise. The other hybrids are single points on HSE06's path, and the other functionals on r²SCAN's. Each member has its own lowest route, so the partner atoms can differ, as well as what the series changes. A route has a start and an end. Each is this route's own local minimum, with the reactants or the products side by side, and their lowest form can lie well under it. Against 10 measured activation energies of H₂'s reaction with dangling bonds and of the H's loss, with zero-point terms, HSE06 was 0.35 eV off on average (16% of their size). That missed our marks, but beat predicting no change between like cases. The others' mean misses were: HISS 0.36 eV (17%), r²SCAN 0.39 eV (18%). At the Si and Ge of a channel, its barriers counted from H₂ in the gas were on average 0.33 eV too low (21%), and its energies to free an H atom 0.48 eV too high (18%). Some of the measured barriers count from H₂ dissolved in the oxide, which could move that first error by 0.1 eV (6%) either way. Those are all in Si, SiGe, SiC or SiO₂, and no other material's, passivant's or step's energy was checked."], "members": [{"member": "0%: a vacancy of O, with orthorhombic HfO₂", "HSE06": 0.98, "HISS": 1.12, "r²SCAN": 0.85}, {"member": "50%: a vacancy of O, with orthorhombic Hf₀.₅Zr₀.₅O₂", "note": "In HSE06 and r²SCAN the program warned that an end may lie above its minimum, which would make the barrier from it too low. In HSE06 an atom over 5 Å away moves by over 0.4 Å between the ends, so the energies may include a change in the stack itself. In HSE06 the path dips at least 0.15 eV under its start on that side of the top, so the barrier from that dip is higher. In r²SCAN the path dips at least 0.09 eV under its start on that side of the top, so the barrier from that dip is higher. The two paths differ in whether Hf10–O95 changes, so some of the functionals' spread may come from that.", "HSE06": 0.98, "HISS": 1.11, "r²SCAN": 0.88}], "agreement": {"margin": 0.05, "all methods": {"on_each_member's_sign": {"agree": 2, "disagree": 0}, "on_each_pair's_order": {"agree": 0, "disagree": 0, "too_close_to_tell": 1}}, "HISS against HSE06": {"on_each_member's_sign": {"agree": 2, "disagree": 0}, "on_each_pair's_order": {"agree": 0, "disagree": 0, "too_close_to_tell": 1}, "mean_difference": 0.135, "mean_absolute_difference_as_percent_of_the_mean_size": 13.8, "mean_absolute_difference_in_changes_between_members_as_percent_of_their_mean_size": null}, "r²SCAN against HSE06": {"on_each_member's_sign": {"agree": 2, "disagree": 0}, "on_each_pair's_order": {"agree": 0, "disagree": 0, "too_close_to_tell": 1}, "mean_difference": -0.115, "mean_absolute_difference_as_percent_of_the_mean_size": 11.7, "mean_absolute_difference_in_changes_between_members_as_percent_of_their_mean_size": null}}}, {"quantity": "the reaction energy, in eV", "methods_and_checks": ["Plane-wave PAW DFT, with waves that fade out about a cutoff of 510 eV and end at 561, the one k-point (¼, ¼, ¼) and 0.01 eV of Gaussian smearing. A learned potential proposed each route, and r²SCAN and HSE06 each relaxed its ends and its elastic band, unless a member's note says otherwise. The other hybrids are single points on HSE06's path, and the other functionals on r²SCAN's. Each member has its own lowest route, so the partner atoms can differ, as well as what the series changes. A route has a start and an end. Each is this route's own local minimum, with the reactants or the products side by side, and their lowest form can lie well under it. Against 10 measured activation energies of H₂'s reaction with dangling bonds and of the H's loss, with zero-point terms, HSE06 was 0.35 eV off on average (16% of their size). That missed our marks, but beat predicting no change between like cases. The others' mean misses were: HISS 0.36 eV (17%), r²SCAN 0.39 eV (18%). At the Si and Ge of a channel, its barriers counted from H₂ in the gas were on average 0.33 eV too low (21%), and its energies to free an H atom 0.48 eV too high (18%). Some of the measured barriers count from H₂ dissolved in the oxide, which could move that first error by 0.1 eV (6%) either way. Those are all in Si, SiGe, SiC or SiO₂, and no other material's, passivant's or step's energy was checked."], "members": [{"member": "0%: a vacancy of O, with orthorhombic HfO₂", "HSE06": 1.42, "HISS": 1.47, "r²SCAN": 1.56}, {"member": "50%: a vacancy of O, with orthorhombic Hf₀.₅Zr₀.₅O₂", "note": "In HSE06 and r²SCAN the program warned that an end may lie above its minimum, which would make the barrier from it too low. In HSE06 an atom over 5 Å away moves by over 0.4 Å between the ends, so the energies may include a change in the stack itself. In HSE06 the path dips at least 0.15 eV under its start on that side of the top, so the barrier from that dip is higher. In r²SCAN the path dips at least 0.09 eV under its start on that side of the top, so the barrier from that dip is higher. The two paths differ in whether Hf10–O95 changes, so some of the functionals' spread may come from that.", "HSE06": 1.11, "HISS": 1.11, "r²SCAN": 1.28}], "agreement": {"margin": 0.05, "all methods": {"on_each_member's_sign": {"agree": 2, "disagree": 0}, "on_each_pair's_order": {"agree": 1, "disagree": 0}}, "HISS against HSE06": {"on_each_member's_sign": {"agree": 2, "disagree": 0}, "on_each_pair's_order": {"agree": 1, "disagree": 0}, "mean_difference": 0.025, "mean_absolute_difference_as_percent_of_the_mean_size": 2.0, "mean_absolute_difference_in_changes_between_members_as_percent_of_their_mean_size": 16.1}, "r²SCAN against HSE06": {"on_each_member's_sign": {"agree": 2, "disagree": 0}, "on_each_pair's_order": {"agree": 1, "disagree": 0}, "mean_difference": 0.155, "mean_absolute_difference_as_percent_of_the_mean_size": 12.3, "mean_absolute_difference_in_changes_between_members_as_percent_of_their_mean_size": 9.7}}}]}